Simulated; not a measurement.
{"formula": "C13H9Cu2IN4", "space_group": "P2_1/m", "property": "effective masses", "method": {"name": "r²SCAN+rVV10 without spin–orbit coupling or phonons, as the bare bands' conductivity masses, averaged over each edge's carriers at 300 K", "program": "The DFT code and BoltzTraP2 26.3.1", "known_error": "We have no test on bands as narrow as its holes', whose masses depend strongly on the functional, and whose real carriers often hop as small polarons, while in our tests the electrons' masses of 12 semiconductors were 8% off HSE06's."}, "notes": ["A carrier's mass is the harmonic mean over directions.", "The distance to the next band is the least at one k-point, among the states within 0.1 eV of the edge.", "Spin–orbit coupling on its heavy atoms can change the masses markedly.", "Coordinates of k are in the reciprocal axes of the conventional cell.", "The remaining notes are on the crystal's structure and ground state.", "r²SCAN binds monovalent Cu in halides too weakly against divalent Cu and the metal, by 0.3 to 0.5 eV for each Cu atom in our tests against measurement. So it makes the real CuCl, CuBr and CuI unstable, and halides with less Cu too stable.", "r²SCAN+rVV10 puts Cu's and Ag's filled d levels too high, so such a compound's gap is typically 0.6 to 1.1 eV too narrow, and can close."], "values": {"electron_mass_mₑ": 1.9, "electron_masses_by_direction_mₑ": {"at 20° from the normal to the bc plane": 1.4, "along b": 2.1, "at 16° from [101]": 2.8}, "electron_density_of_states_mass_mₑ": 1.8, "effective_density_of_conduction_states_at_300_K_per_cm3": 6.1e+19, "conduction_bottom_at": "zone-boundary point k = (0, 0, 0.5)", "distance_to_the_next_conduction_band_eV": 0.0, "hole_mass_mₑ": 6.4, "hole_masses_by_direction_mₑ": {"along b": 3.6, "at 3° from c": 7.3, "at 3° from the normal to the bc plane": 19}, "hole_density_of_states_mass_mₑ": 8.7, "effective_density_of_valence_states_at_300_K_per_cm3": 6.4e+20, "valence_top_at": "near k = (0.22, 0, −0.34)", "distance_to_the_next_valence_band_eV": 0.0}, "structure": {"cell": {"a": 5.416, "b": 15.337, "c": 7.422, "beta": 89.76}, "sites": [["Cu", "4f", 0.0501, 0.1496, 0.1096], ["C", "2e", 0.5088, 0.25, 0.7839], ["C", "4f", 0.2456, 0.5215, 0.1512], ["C", "4f", 0.3299, 0.5255, 0.6835], ["C", "4f", 0.3622, 0.678, 0.1525], ["C", "4f", 0.3681, 0.0619, 0.7211], ["C", "4f", 0.413, 0.5871, 0.193], ["C", "4f", 0.4943, 0.0867, 0.2675], ["N", "4f", 0.17, 0.7058, 0.0502], ["N", "4f", 0.2837, 0.0636, 0.1847], ["H", "2e", 0.3524, 0.25, 0.6946], ["H", "4f", 0.0715, 0.5388, 0.089], ["H", "4f", 0.1659, 0.5477, 0.6139], ["H", "4f", 0.2324, 0.1105, 0.6826], ["H", "4f", 0.4812, 0.6554, 0.7037], ["I", "2e", 0.0045, 0.25, 0.4127]], "relaxed_in": "r²SCAN+rVV10", "starting_structure": "a measured one from the Crystallography Open Database"}, "ground_state": {"method": "r²SCAN+rVV10", "program": "dft", "energy_above_hull_meV_per_atom": 230, "magnetic_order": "none"}, "notes_on_the_results": {"notes": ["The remaining notes are on the crystal's structure and ground state.", "Its volume ends 6% smaller than in the measured structure from which it began. The calculation leaves out thermal and zero-point expansion."]}, "run_times": {"this_property": ["r²SCAN+rVV10 single point with band energies, 6 runs (58 atoms, 18 k-points): from 13 s (bands at 32 k-points) to 2.2 min (bands at 320 k-points) on 16 vCPUs (AMD EPYC), summing to 7.4 min.", "BoltzTraP2, band interpolation and Boltzmann transport (58 atoms, 8 bands, 596 irreducible k-points): 13 s on 4 vCPUs (AMD EPYC).", "Together these used 2.0 vCPU-hours."]}}